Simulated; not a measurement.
{"formula": "PdCu6Zn2", "space_group": "C2/m", "property": "Bader charges", "method": {"name": "r²SCAN, with Bader's analysis of the density", "program": "our DFT code", "known_error": "In our tests on over 100 crystals, our DFT code's and VASP's mean charges of an element differed by 0.01 e in the median, and by about 0.3 e at most, in perchlorates, where our DFT code's match a calculation with all the electrons."}, "notes": ["Sites are numbered by element in the order of the structure's list, and are given only where an element's atoms differ by 0.05 e or more.", "A Bader charge is not an oxidation state: in a salt it's usually smaller, and in an alloy it also counts how the atoms share the space.", "Our own script averages the atoms' charges, and gives any maximum of the density on a bond between two like atoms of a non-metal or metalloid to those atoms.", "Electrons between the atoms, as in an electride, count as an atom's unless the density has a maximum there."], "structure": {"cell": {"a": 8.214, "b": 3.661, "c": 7.764, "beta": 108.87}, "sites": [["Pd", "2a", 0, 0, 0], ["Cu", "4i", 0.0021, 0, 0.3413], ["Cu", "4i", 0.3343, 0, 0.4459], ["Cu", "4i", 0.3355, 0, 0.1191], ["Zn", "4i", 0.3289, 0, 0.7732]], "relaxed_in": "r²SCAN", "starting_structure": "a calculated one from the Alexandria database"}, "values": {"mean_charges_e": {"Pd": -0.52, "Cu": -0.02, "Zn": 0.31}, "charges_of_unlike_sites_e": {"Cu1": -0.02, "Cu2": -0.06, "Cu3": 0.03}, "mean_basin_volumes_Å3": {"Pd": 16.1, "Cu": 11.9, "Zn": 11.5}}, "ground_state": {"method": "r²SCAN", "program": "our DFT code", "energy_above_hull_meV_per_atom": 36, "magnetic_order": "none"}, "run_times": {"this_property": ["Our DFT code, r²SCAN single point with Bader charges (9 atoms, 864 k-points): 16 s on 16 vCPUs (AMD EPYC)."]}}